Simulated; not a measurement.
{"material": "CaCdPb", "space_group": "P-62m (189)", "method": "Plane-wave PAW DFT in our DFT code, on a perfect, fully ordered crystal, which may really be disordered, or stable only at another pressure or temperature. The main method, r²SCAN, relaxed it at 0 K within its space group, and searched its primitive cell for a lower electronic or magnetic state. Its Fermi surface is in r²SCAN, PBEsol, LAK (the meta-GGA of Lebeda, Aschebrock and Kümmel), HSE06 and r²SCAN with spin–orbit coupling, all from that structure and any moments, with no further search. Spin–orbit coupling is left out unless it's named. The interpolated bands were cut into sheets at a row of energies, for a thermal mean at 295 K, and Chambers's formula was summed over the electrons' semiclassical orbits on them, without magnetic breakdown. Except in any section on phonons, the scattering isn't calculated. Every state is assumed to have either the same mean free path λ or the same relaxation time, whose size then cancels from the weak-field Hall coefficient.", "definitions": "The Hall tensor R is that of E = (R B) × J, and is negative for electrons. Its mean is a third of its trace. The Hall density is 1/|eR|, from that mean, and counts the carriers only for a single round pocket. ρλ is the resistivity times an equal path, and its mean is that of the mean conductivity. The Hall mobility is the size of the mean R over the mean resistivity, so in an anisotropic metal it mixes directions. It's left out where the anisotropy is extreme, or puts it above the mobility for every choice of axes. The ballistic conductance is per area of the named plane. x lies along a, y in the plane of a and b, and z at right angles to both.", "tests": "Our tests, as shares of a Hall tensor's largest component (or of 0.5e-10 m³/C, if that is more), for assumed scattering: in the main method, finer meshes and sheets moved about 4,000 metals' tensors at 0 K by a median 0.3%, about one in 100 by over 10%, and the worst by 56%. Our own sum over the triangles stands in for the orbits where the usual sheets failed, where ρλ differs over tenfold between directions, or where the tensors at 0 and 295 K lie very far apart. In PBEsol, VASP with BoltzTraP2 repeated 131 cells of up to 8 atoms within a median 2.5% for equal paths and 5% for equal times, though a tenth were over about 20% off, and the worst 73%. The finer settings moved the mean transverse magnetoresistance at 100 T nm by a median 0.3% of itself and up to 20%, where it's over 0.001%. HSE06's k-mesh is twice as coarse as the others', and neither it nor the phonons' meshes were tested.", "lab_check": "Our Hall coefficients missed their lab check, which was fixed beforehand for equal paths. In 15 nonmagnetic compounds at room temperature, two of them silicides and none an aluminide, the main method's differed from the measured ones by a median 59%, with one sign wrong, and 5 of 14 elements' signs were wrong too. For equal times the compounds' differed by 57%, with no sign wrong. With the phonons' own scattering they differed by 39%, with no sign wrong, in the 14 that gave a value. Most of the measurements are of films or were read off figures, and three doubtful ones were left out. Other studies of three of our worst misses, which we looked for only afterwards, differ from those used by up to tenfold and lie nearer to ours, so these figures may overstate our errors up to twofold.", "series": ["Crystals in P-62m with 3 Ca, 3 Cd and 1+2 X in the primitive cell: Hall coefficients"], "doubts": ["Some of these results are doubtful; see the notes after them."], "with_the_phonons'_scattering": "Its phonons weren't calculated, so its stability is unchecked too.", "Hall_coefficient_at_295_K_for_assumed_scattering_1e-10_m3_C": {"r²SCAN": {"equal_mean_free_paths": {"field along a": -21.1, "field along c": -2.61, "mean": -14.9}, "equal_relaxation_times": {"field along a": -8.52, "field along c": 2.53, "mean": -4.83}}, "PBEsol": {"equal_mean_free_paths": {"field along a": -13.7, "field along c": 2.25, "mean": -8.39}, "equal_relaxation_times": {"field along a": -10.2, "field along c": 1.94, "mean": -6.12}}, "LAK": {"equal_mean_free_paths": {"field along a": -26.7, "field along c": -23.6, "mean": -25.7}, "equal_relaxation_times": {"field along a": 0.125, "field along c": -1.27, "mean": -0.341}}, "HSE06": {"equal_mean_free_paths": {"field along a": -24.6, "field along c": -9.34, "mean": -19.5}, "equal_relaxation_times": {"field along a": -9.24, "field along c": 0.228, "mean": -6.09}}, "r²SCAN with spin–orbit coupling": {"equal_mean_free_paths": {"field along a": -26.3, "field along c": -2.79, "mean": -18.5}, "equal_relaxation_times": {"field along a": -9.71, "field along c": 2.62, "mean": -5.6}}}, "its_mean_for_equal_paths": {"sign": "All 5 methods with a value have it negative, though they share that assumption.", "range_across_methods_1e-10_m3_C": 17.3, "as_percent_of_their_mean_size": 99.0}, "from_that_mean": {"r²SCAN": {"sign": "as of electrons", "Hall_density_1e22_per_cm3": 0.418, "Hall_density_per_atom": 0.116, "Hall_mobility_for_each_nm_of_path_cm2_V_s": 2.55}, "PBEsol": {"sign": "as of electrons", "Hall_density_1e22_per_cm3": 0.744, "Hall_density_per_atom": 0.206, "Hall_mobility_for_each_nm_of_path_cm2_V_s": 1.98}, "LAK": {"sign": "as of electrons", "Hall_density_1e22_per_cm3": 0.243, "Hall_density_per_atom": 0.0675, "Hall_mobility_for_each_nm_of_path_cm2_V_s": 3.49}, "HSE06": {"sign": "as of electrons", "Hall_density_1e22_per_cm3": 0.319, "Hall_density_per_atom": 0.0887, "Hall_mobility_for_each_nm_of_path_cm2_V_s": 3.14}, "r²SCAN with spin–orbit coupling": {"sign": "as of electrons", "Hall_density_1e22_per_cm3": 0.338, "Hall_density_per_atom": 0.0938, "Hall_mobility_for_each_nm_of_path_cm2_V_s": 3.3}}, "by_band_in_r²SCAN_for_equal_paths": {"about": "The bands near the Fermi level, upwards in energy, but for those with next to no part. Two that a screw axis sticks together on a face of the zone count as one.", "bands": [{"percent_of_the_conductivity": 15.3, "part_of_the_mean_Hall_coefficient_1e-10_m3_C": 7.9}, {"percent_of_the_conductivity": 20.2, "part_of_the_mean_Hall_coefficient_1e-10_m3_C": 9.37}, {"percent_of_the_conductivity": 64.5, "part_of_the_mean_Hall_coefficient_1e-10_m3_C": -32.2}]}, "magnetoresistance": {"about": "The rise of the resistivity in a field, in % and to no finer than 0.001, for equal paths. It depends only on the field times the path. A mean is over fields and currents along x, y and z. These values have no lab check.", "transverse_mean": {"r²SCAN": {"100 T nm": 1.8, "1000 T nm": 84.0}, "PBEsol": {"100 T nm": 1.6, "1000 T nm": 64.0}, "LAK": {"100 T nm": 2.6, "1000 T nm": 110.0}, "HSE06": {"100 T nm": 2.2, "1000 T nm": 94.0}, "r²SCAN with spin–orbit coupling": {"100 T nm": 1.4, "1000 T nm": 62.0}}, "longitudinal_mean": {"r²SCAN": {"100 T nm": 0.57, "1000 T nm": 13.0}, "PBEsol": {"100 T nm": 0.48, "1000 T nm": 10.0}, "LAK": {"100 T nm": 0.76, "1000 T nm": 14.0}, "HSE06": {"100 T nm": 0.68, "1000 T nm": 14.0}, "r²SCAN with spin–orbit coupling": {"100 T nm": 0.48, "1000 T nm": 12.0}}, "in_r²SCAN_at_100_T_nm": {"field along x": {"current along x": 0.7, "current along y": 2.1, "current along z": 2.3}, "field along y": {"current along x": 2.1, "current along y": 0.68, "current along z": 2.3}, "field along z": {"current along x": 1.1, "current along y": 1.1, "current along z": 0.33}}}, "Fermi_surface": {"r²SCAN": {"rho_lambda_1e-16_ohm_m2": {"along a": 54.5, "along c": 68.8, "mean": 58.5}, "mean_speed_1e5_m_s": 5.28, "ballistic_conductance_1e15_S_m2": {"(0001)": 0.106, "(10-10)": 0.133, "(11-20)": 0.132, "(10-11)": 0.124}}, "PBEsol": {"rho_lambda_1e-16_ohm_m2": {"along a": 40.9, "along c": 45.3, "mean": 42.3}, "mean_speed_1e5_m_s": 5.88, "ballistic_conductance_1e15_S_m2": {"(0001)": 0.157, "(10-10)": 0.18, "(11-20)": 0.176, "(10-11)": 0.176}}, "LAK": {"rho_lambda_1e-16_ohm_m2": {"along a": 68.3, "along c": 87.2, "mean": 73.6}, "mean_speed_1e5_m_s": 4.71, "ballistic_conductance_1e15_S_m2": {"(0001)": 0.0836, "(10-10)": 0.105, "(11-20)": 0.105, "(10-11)": 0.0982}}, "HSE06": {"rho_lambda_1e-16_ohm_m2": {"along a": 57.3, "along c": 75.3, "mean": 62.3}, "mean_speed_1e5_m_s": 5.47, "ballistic_conductance_1e15_S_m2": {"(0001)": 0.0974, "(10-10)": 0.125, "(11-20)": 0.125, "(10-11)": 0.115}}, "r²SCAN with spin–orbit coupling": {"rho_lambda_1e-16_ohm_m2": {"along a": 51.3, "along c": 68.7, "mean": 56.0}, "mean_speed_1e5_m_s": 5.55, "ballistic_conductance_1e15_S_m2": {"(0001)": 0.11, "(10-10)": 0.141, "(11-20)": 0.139, "(10-11)": 0.127}}}, "at_0_K": {"Hall_coefficient_1e-10_m3_C": {"r²SCAN": {"equal_mean_free_paths": {"field along a": -21.7, "field along c": -0.784, "mean": -14.7}, "equal_relaxation_times": {"field along a": -8.95, "field along c": 1.37, "mean": -5.51}}, "PBEsol": {"equal_mean_free_paths": {"field along a": -16.0, "field along c": 3.05, "mean": -9.67}, "equal_relaxation_times": {"field along a": -10.2, "field along c": 1.73, "mean": -6.23}}, "LAK": {"equal_mean_free_paths": {"field along a": -31.1, "field along c": -15.4, "mean": -25.9}, "equal_relaxation_times": {"field along a": 0.927, "field along c": -4.79, "mean": -0.979}}, "HSE06": {"equal_mean_free_paths": {"field along a": -25.6, "field along c": -5.2, "mean": -18.8}, "equal_relaxation_times": {"field along a": -9.11, "field along c": -1.1, "mean": -6.44}}, "r²SCAN with spin–orbit coupling": {"equal_mean_free_paths": {"field along a": -26.4, "field along c": -1.79, "mean": -18.2}, "equal_relaxation_times": {"field along a": -10.0, "field along c": 1.98, "mean": -6.02}}}, "largest_change_of_a_component_with_finer_meshes_and_sheets_in_r²SCAN": {"equal_mean_free_paths": {"1e-10_m3_C": 0.02, "percent_of_the_largest_component": 0.1}, "equal_relaxation_times": {"1e-10_m3_C": 0.015, "percent_of_the_largest_component": 0.2}}}, "copper_calculated_likewise": {"Hall_coefficient_at_295_K_1e-10_m3_C": {"with_the_phonons'_scattering": {"r²SCAN": -0.399, "PBEsol": -0.389, "RPBE": -0.477}, "equal_mean_free_paths": {"r²SCAN": -0.357, "PBEsol": -0.358, "LAK": -0.35, "HSE06": -0.375}, "equal_relaxation_times": {"r²SCAN": -0.452, "PBEsol": -0.453, "LAK": -0.444, "HSE06": -0.472}}, "transverse_magnetoresistance_at_100_T_nm_percent": {"r²SCAN": 0.027, "PBEsol": 0.027, "LAK": 0.027, "HSE06": 0.028}}, "structure_in_r²SCAN": {"conventional_cell": {"lengths_A": [7.7925, 7.7925, 4.7497], "angles_deg": [90.0, 90.0, 120.0]}, "primitive_vectors_A": [[7.7925, 0.0, 0.0], [-3.8962, 6.7485, 0.0], [0.0, 0.0, 4.7497]], "fractional_sites": [["Ca", 0.4255, 0.0, 0.0], ["Ca", 0.0, 0.4255, 0.0], ["Ca", 0.5745, 0.5745, 0.0], ["Cd", 0.7493, 0.0, 0.5], ["Cd", 0.0, 0.7493, 0.5], ["Cd", 0.2507, 0.2507, 0.5], ["Pb", 0.0, 0.0, 0.0], ["Pb", 0.3333, 0.6667, 0.5], ["Pb", 0.6667, 0.3333, 0.5]]}, "notes_on_the_results": {"doubts": ["For a field along at least one axis, the Hall coefficient's sign depends on the scattering."]}, "run_times": ["r²SCAN relaxation of the crystal, with a search for lower electronic states, in our DFT code (9 atoms): 78 s on 32 vCPUs (AMD EPYC).", "r²SCAN Fermi sheets at 295 K, with their orbits in a magnetic field, in our DFT code (9 atoms): 70 s on 16 vCPUs (Intel Xeon).", "r²SCAN Fermi sheets at 0 K, with their orbits in a magnetic field, in our DFT code, 2 runs (9 atoms): 56 to 110 s each on 16 vCPUs (Intel Xeon).", "PBEsol Fermi sheets at 295 K, with their orbits in a magnetic field, in our DFT code (9 atoms): 114 s on 16 vCPUs (Intel Xeon).", "PBEsol Fermi sheets at 0 K, with their orbits in a magnetic field, in our DFT code (9 atoms): 54 s on 16 vCPUs (Intel Xeon).", "LAK Fermi sheets at 295 K, with their orbits in a magnetic field, in our DFT code (9 atoms): 146 s on 16 vCPUs (Intel Xeon).", "LAK Fermi sheets at 0 K, with their orbits in a magnetic field, in our DFT code (9 atoms): 30 s on 16 vCPUs (AMD EPYC).", "HSE06 Fermi sheets at 295 K, with their orbits in a magnetic field, in our DFT code (9 atoms): 110 s on 16 vCPUs (AMD EPYC).", "HSE06 Fermi sheets at 0 K, with their orbits in a magnetic field, in our DFT code (9 atoms): 90 s on 16 vCPUs (Intel Xeon).", "r²SCAN with spin–orbit coupling Fermi sheets at 295 K, with their orbits in a magnetic field, in our DFT code (9 atoms): 351 s on 16 vCPUs (Intel Xeon).", "r²SCAN with spin–orbit coupling Fermi sheets at 0 K, with their orbits in a magnetic field, in our DFT code (9 atoms): 231 s on 16 vCPUs (Intel Xeon)."]}